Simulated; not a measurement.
{"formula": "BaSe", "space_group": "Pm-3m", "property": "lattice thermal conductivity", "of": {"temperature_K": 300}, "method": {"name": "the phonons' Boltzmann equation with three-phonon, four-phonon and isotope scattering, and wave-like tunnelling between branches, on forces from r²SCAN+rVV10", "program": "The DFT code, phono3py 4.13 and FourPhonon 1.3, with our own scripts for the force constants", "known_error": "In our test of r²SCAN near 300 K on 7 crystals with such strongly damped phonons, it was typically a factor of 1.4 from the measured value, and mostly too low."}, "notes": ["The conductivity is a mean over directions, for the perfect lattice as it is at 0 K, whether or not that survives to this temperature.", "The force constants were fitted to the forces in 72 randomly displaced supercells, with Born charges found by perturbation theory with r²SCAN.", "The strongest bonds set the cubic forces' share, which says little of a loosely held atom.", "The carriers' medians are weighted by the heat that each mode carries, and that of the free path needn't be the product of the other two. These medians follow whichever modes still carry the heat, so more scattering can raise them.", "Branches are counted from the lowest at each wavevector.", "The phonons' mesh has 9,261 wavevectors, and a listed mode's share of the heat is that of all its equivalent wavevectors together. The modes nearest Γ also stand for the longer waves that the mesh misses, so their shares, and those of the lowest frequencies, depend on the mesh. The four-phonon rates are sampled at random, so the lifetime and share of a mode that is scattered mostly that way can be far off.", "Tunnelling between branches is in the conductivity, and is left out of the shares of the heat and of the medians.", "Wavevectors q are in the reciprocal axes of the conventional cell.", "The remaining notes are on the crystal's structure and ground state.", "A real form can lie above another if it is made at high pressure or temperature. DFT can also misrank two forms, as r²SCAN puts rutile above anatase, and hcp Co above bcc.", "The gap in r²SCAN+rVV10 is typically 20 to 30% too narrow, by our tests."], "caution": "Some of these results are doubtful; see the notes after them.", "structure": {"cell": {"a": 3.953}, "sites": [["Ba", "1a", 0, 0, 0], ["Se", "1b", 0.5, 0.5, 0.5]], "relaxed_in": "r²SCAN+rVV10", "starting_structure": "a calculated one from the Materials Project"}, "values": {"conductivity_W_per_m_K": 2.3, "isotopically_pure_conductivity_W_per_m_K": 2.3, "conductivity_in_100_nm_grains_W_per_m_K": 1.8, "frequency_below_which_heat_is_carried_in_100_nm_grains_cm-1": {"50%": 53, "90%": 103}, "percent_of_heat_by_the_lowest_three_branches_in_100_nm_grains": 82, "lattice_thermal_diffusivity_mm2_per_s": 1.7, "isochoric_heat_capacity_MJ_per_m3_K": 1.32, "heat_carriers": {"median_free_path_nm": 6.4, "median_speed_km_per_s": 2.5, "median_lifetime_ps": 2.5, "percent_of_heat_capacity_that_carries_half_the_heat": 3.9}, "frequency_below_which_heat_is_carried_cm-1": {"50%": 44, "90%": 99}, "percent_of_heat_by_frequency_cm-1": {"0 to 20": 21, "20 to 40": 27, "40 to 60": 18, "60 to 80": 13, "80 to 100": 11, "100 to 120": 7, "over 120": 3}, "percent_of_heat_by_branch": {"1": 23, "2": 33, "3": 29, "4": 6, "5": 6, "6": 2}, "modes_that_carry_the_most_heat": [{"branch": 3, "at": "q = (1/21, 0, 0)", "equivalent_wavevectors": 6, "frequency_cm-1": 17, "speed_km_per_s": 4.3, "lifetime_ps": 140, "percent_of_heat": 9.5}, {"branch": 2, "at": "q = (1/21, 1/21, 0)", "equivalent_wavevectors": 12, "frequency_cm-1": 16, "speed_km_per_s": 2.8, "lifetime_ps": 120, "percent_of_heat": 5.7}, {"branch": 3, "at": "q = (2/21, 1/21, 0)", "equivalent_wavevectors": 24, "frequency_cm-1": 35, "speed_km_per_s": 4.0, "lifetime_ps": 14, "percent_of_heat": 2.3}, {"branch": 3, "at": "q = (1/21, 1/21, 0)", "equivalent_wavevectors": 12, "frequency_cm-1": 20, "speed_km_per_s": 3.5, "lifetime_ps": 28, "percent_of_heat": 2.2}, {"branch": 2, "at": "q = (2/21, 1/21, 0)", "equivalent_wavevectors": 24, "frequency_cm-1": 20, "speed_km_per_s": 3.3, "lifetime_ps": 18, "percent_of_heat": 1.9}, {"branch": 3, "at": "q = (2/21, 1/21, 1/21)", "equivalent_wavevectors": 24, "frequency_cm-1": 36, "speed_km_per_s": 3.9, "lifetime_ps": 8.6, "percent_of_heat": 1.3}, {"branch": 2, "at": "q = (2/21, 2/21, 1/21)", "equivalent_wavevectors": 24, "frequency_cm-1": 32, "speed_km_per_s": 2.5, "lifetime_ps": 21, "percent_of_heat": 1.2}, {"branch": 2, "at": "q = (2/21, 2/21, 0)", "equivalent_wavevectors": 12, "frequency_cm-1": 31, "speed_km_per_s": 2.5, "lifetime_ps": 38, "percent_of_heat": 1.1}], "heat_capacity_weighted_anharmonic_linewidth_percent_of_frequency": 6.9, "cubic_forces_at_classical_thermal_displacements_percent_of_harmonic": 18, "four_phonon_percent_of_heat_carrying_phonons_scattering": 23, "tunnelling_percent_of_conductivity": 7}, "ground_state": {"method": "r²SCAN+rVV10", "program": "dft", "energy_above_hull_meV_per_atom": 154, "magnetic_order": "none"}, "notes_on_the_results": {"notes": ["The conductivity would be 36% higher without four-phonon scattering, and 2% lower in the relaxation-time approximation.", "Our own correction for the longest sound waves, which phono3py's mesh samples poorly, gives 7% of the conductivity.", "The grains' walls are taken to scatter every phonon. The conductivity in grains includes 0.15 W/(m K) of tunnelling, which was calculated again with the walls' scattering added to the modes' widths.", "Tunnelling isn't calculated again for the mean values without four-phonon scattering and with one isotope of each element, but is held at 0.15 W/(m K).", "By the fitted force constants, the lowest optical mode at Γ is 87 cm⁻¹, with 63% of its kinetic energy on Se and 37% on Ba; and the lowest mode of the waves that double the cell, at M, is 15 cm⁻¹, with 100% of its kinetic energy on Ba. Under 40 cm⁻¹ the fit can be off by tens of cm⁻¹, and can hide a weak instability. A mode can be low because its atoms are heavy, so these shares needn't show which atom is held most loosely.", "At 300 K its phonons are strongly damped. Heat then also shifts their frequencies, which is left out, and can change the value by a third or more.", "A separate calculation of its harmonic spectrum, by frozen waves, found no imaginary mode at its own wavevectors.", "The remaining notes are on the crystal's structure and ground state.", "The crystal lies 154 meV per atom above another structure of this formula, a measured one (COD 9008601) in space group Fm-3m."]}, "run_times": {"this_property": ["Drawing of randomly displaced supercells: 1 s on 4 vCPUs (AMD EPYC).", "r²SCAN+rVV10 single point, 38 runs: from 5 s (28 atoms, 2×2×2 k-mesh) to 17 s (30 atoms, 18 k-points) on 16 vCPUs (AMD EPYC), summing to 5.7 min.", "r²SCAN+rVV10 single point, 38 runs: from 12 s (20 atoms, 2×2×2 k-mesh) to 26 s (22 atoms, 12 k-points) on 4 vCPUs (AMD EPYC), summing to 12 min.", "r²SCAN DFPT permittivity and Born charges with their ground state (2 atoms, 256 k-points, further k-points of its own for the field's response): 13 s on 4 vCPUs (AMD EPYC).", "phono3py and FourPhonon, phonon Boltzmann transport with three-phonon scattering and randomly sampled four-phonon processes, after a fit of force constants to given forces (2 atoms, 9,261 three-phonon q-points): 2.6 min on 16 vCPUs (AMD EPYC).", "Together these used 3.0 vCPU-hours."]}}